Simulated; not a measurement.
{"material": "amorphous SiO₂/largely crystalline HfO₂ with an oxide layer of 75% Mg and 25% W", "family": "dipole layers between amorphous silica and largely crystalline hafnia", "design": {"dopant": "Mg", "codopant": "W", "share": 25}, "added_cations_1e14_per_cm2": {"Mg": 5.44, "W": 1.81}, "method": "Learned potentials made this structure. NEP89 quenched the two films, and PET-MAD relaxed them, and then, with every mass set to 25 u, melted the middle of the stack at 5000 K, held it at 3200 K for 4.5 ps, cooled it to 1400 K in 9 ps and then to 100 K, and relaxed it. r²SCAN at 500 eV (PAW, Γ point, dipole correction) then relaxed it for up to 12 steps, towards 0.12 eV/Å. Atoms tagged 0 stayed where the potentials put them, and those tagged 2 moved as one body. The undoped stacks' and crystalline oxides' values were calculated beforehand in the DFT code, with the same PAW files. A threshold shift is the vacuum step of a blank, which is the same stack with a layer of HfO₂, less this stack's.", "check_against_measurements": "This method missed its check: for six elements, differences between mean shifts were 0.32 V off, where 0.25 was allowed and predicting no change gives 0.44. That supports a large change's direction, and not its size. The other quantities are unchecked. No measured shift was compared for W.", "limits": "There is no silicon channel, gate metal or fixed charge, and the layer was put at the interface by hand. The potentials have no explicit long-range electrostatics. PET-MAD's energies favour large dipoles more than r²SCAN's do, so it probably exaggerates differences between layers. The slab's free faces can set its gap. The melt's height is fixed by an assumed volume for each oxide, which the added thickness mostly repeats.", "note": "This is one small glass. Its step scatters from glass to glass by 0.6 to 1.2 V, depending on the layer, so only the mean of many is a prediction. A state's shares are as the DFT code divides it among the atoms, and another division would give other shares.", "zero_of_the_shifts": "The blank only adds HfO₂ to HfO₂, which should shift nothing, yet its vacuum step lies 0.26 ± 0.05 V from that of the stack with no layer, for an unknown cause. So the zero of these shifts is unsure by about that much, and those from the blank were mostly more negative than the measured ones. This layer's mean shift is negative from the blank and positive from the stack with no layer, so the calculation doesn't show which way it moves a threshold.", "threshold_shift_of_all_cells_V": {"mean": -0.252, "standard_error": 0.067, "cells": 127, "mean_from_the_stack_with_no_layer": 0.016}, "r2SCAN": {"vacuum_step_hafnia_less_silica_eV": -2.655, "slab_gap_eV": 2.312, "highest_filled_state_shares": {"O": 0.94, "Si": 0.04, "Hf": 0.0, "Mg": 0.01, "W": 0.0}, "lowest_empty_state_shares": {"O": 0.37, "Si": 0.0, "Hf": 0.08, "Mg": 0.01, "W": 0.54}, "threshold_shift_V": 1.267, "largest_force_left_eV_per_angstrom": 0.066, "dopants": {"Mg": {"effective_coordination_number": 3.93, "oxygen_bond_angstrom": 2.016, "share_of_its_oxygens_on_Si": 0.54, "share_of_its_oxygens_on_Hf": 0.5}, "W": {"effective_coordination_number": 4.43, "oxygen_bond_angstrom": 1.845, "share_of_its_oxygens_on_Si": 0.0, "share_of_its_oxygens_on_Hf": 0.7}}, "Si_O_Si_bridges": 41, "oxygens_on_one_Si": 14, "O_O_bonds": 0}, "structure_from_the_learned_potentials": {"cell_angstrom": [10.5, 10.5, 29.0], "elements": "O O O Si O O Si Si O O O O O O Si O O Si Si O O O Si O O Si Si Si Si O O O Si Si O O O O O O O O O Si O Si O O O O O O Si Si Si O Si O Si O Si O O Si O Si Si O O O O O O O Hf O O O Hf O O O Hf O O O O Hf Hf Hf O Hf Hf Hf O Hf Hf O Hf O Hf Hf O O O Hf Hf O O O O O Hf O O O Hf O O O Hf Hf O Hf O Hf Hf O O O O O O O O O Hf O O O O O O O Mg W Mg O O O O O O W O Mg O O Mg Mg O Mg O O", "tags": "00101011101100111000011000001111010101111000110011001100011111110000110021212221121112122211212111211121221221111212221222212111111222112222121211111111111111111111", "positions_angstrom": [[1.993, 1.491, 8.998], [4.124, 2.274, 7.601], [3.856, 9.695, 13.117], [9.264, 4.665, 6.077], [8.626, 9.069, 10.26], [5.684, 2.677, 5.57], [4.659, 9.809, 9.69], [3.65, 8.237, 13.748], [8.3, 1.119, 10.489], [8.797, 4.752, 7.631], [9.937, 0.522, 14.023], [1.252, 5.694, 9.729], [2.145, 7.383, 8.061], [10.11, 0.345, 8.754], [6.37, 4.354, 10.973], [1.441, 10.408, 12.562], [3.26, 3.741, 9.765], [0.971, 0.713, 7.991], [4.201, 2.12, 5.995], [4.209, 0.537, 5.633], [8.827, 8.846, 6.086], [5.261, 3.236, 11.308], [8.665, 10.422, 9.392], [0.707, 1.694, 6.708], [6.186, 9.282, 6.066], [2.077, 8.446, 6.828], [9.853, 7.606, 6.396], [4.667, 9.713, 6.454], [5.11, 1.613, 11.58], [4.461, 7.832, 15.094], [9.061, 3.345, 9.588], [6.647, 4.52, 9.388], [0.854, 7.152, 9.026], [7.226, 4.139, 14.794], [7.365, 2.613, 7.7], [5.852, 5.804, 11.516], [4.688, 10.034, 8.042], [3.2, 9.757, 10.486], [9.773, 8.413, 12.541], [0.513, 8.111, 10.274], [3.488, 1.454, 11.918], [10.065, 7.369, 8.023], [2.804, 2.816, 5.422], [7.881, 3.848, 8.618], [5.355, 0.678, 10.24], [8.819, 2.595, 10.986], [1.689, 9.894, 7.433], [1.978, 3.761, 7.699], [9.779, 7.964, 15.413], [8.983, 6.456, 11.054], [3.549, 8.567, 6.153], [7.71, 10.076, 8.09], [4.788, 7.026, 11.036], [2.633, 5.117, 10.431], [2.926, 2.761, 8.568], [8.186, 3.61, 5.404], [1.425, 3.113, 6.314], [5.324, 8.378, 10.274], [8.903, 1.22, 15.121], [10.012, 2.776, 12.001], [9.534, 7.937, 11.0], [2.668, 4.807, 11.985], [6.032, 1.142, 12.742], [2.935, 10.422, 11.966], [9.304, 6.249, 5.66], [7.235, 2.443, 6.078], [7.643, 9.903, 6.479], [7.726, 0.898, 5.788], [7.136, 4.66, 16.345], [3.74, 6.303, 10.076], [0.268, 4.088, 5.743], [0.856, 7.983, 5.845], [8.35, 4.91, 23.544], [2.947, 5.354, 14.621], [1.805, 3.157, 23.168], [3.853, 0.083, 17.751], [8.347, 1.41, 23.54], [0.334, 10.158, 21.782], [9.72, 8.407, 22.069], [3.955, 1.384, 19.893], [4.425, 6.505, 17.698], [0.332, 3.159, 21.781], [0.209, 9.091, 13.994], [9.511, 8.343, 19.958], [1.791, 5.135, 19.382], [3.057, 10.165, 21.585], [4.269, 8.44, 19.756], [1.806, 10.158, 23.17], [1.806, 6.656, 23.164], [7.057, 6.657, 23.172], [0.338, 5.466, 13.588], [0.279, 4.66, 18.105], [4.472, 8.41, 22.066], [2.949, 9.995, 19.507], [3.1, 8.41, 23.536], [7.898, 10.073, 19.459], [3.112, 6.772, 16.157], [1.869, 5.101, 16.73], [7.053, 3.157, 23.168], [1.283, 10.394, 18.454], [8.055, 3.281, 19.556], [8.682, 6.39, 16.017], [0.657, 1.408, 23.596], [2.026, 7.671, 17.552], [3.1, 4.907, 23.534], [9.72, 1.408, 22.069], [10.386, 1.369, 18.139], [5.909, 8.411, 23.596], [5.582, 3.156, 21.778], [2.089, 8.102, 14.338], [10.01, 1.519, 16.261], [1.392, 2.767, 18.501], [3.104, 3.376, 19.466], [3.059, 6.659, 21.58], [7.024, 8.264, 19.734], [5.585, 6.659, 21.782], [4.467, 1.407, 22.068], [0.659, 4.91, 23.594], [8.091, 2.682, 14.671], [8.308, 10.158, 21.585], [7.055, 10.158, 23.168], [9.718, 4.908, 22.069], [8.35, 8.408, 23.542], [8.201, 6.651, 19.379], [0.659, 8.405, 23.595], [3.035, 6.732, 19.424], [0.297, 8.527, 18.41], [9.321, 3.21, 18.059], [4.612, 3.132, 18.119], [9.516, 4.912, 19.94], [6.998, 4.943, 19.256], [8.307, 6.658, 21.586], [0.334, 6.657, 21.774], [5.908, 4.908, 23.593], [9.322, 1.369, 19.932], [9.302, 9.99, 18.043], [4.471, 4.908, 22.064], [5.906, 1.407, 23.595], [3.053, 3.153, 21.581], [3.099, 1.409, 23.544], [4.217, 5.018, 19.977], [8.304, 3.161, 21.584], [1.694, 8.316, 19.895], [5.586, 10.159, 21.776], [9.194, 5.154, 12.443], [5.251, 1.235, 17.978], [5.777, 8.146, 18.174], [6.771, 1.714, 19.169], [5.782, 3.942, 14.125], [8.132, 5.409, 14.199], [10.117, 4.84, 16.036], [7.384, 7.064, 17.445], [1.319, 2.953, 14.448], [1.194, 4.645, 14.87], [6.272, 10.106, 18.159], [4.236, 4.77, 13.128], [4.132, 7.237, 12.539], [5.576, 1.608, 16.325], [0.689, 1.689, 12.998], [5.732, 4.895, 17.74], [9.856, 6.601, 17.965], [6.344, 1.379, 14.528], [7.69, 0.254, 15.363], [7.734, 3.751, 11.68]]}, "structure_after_r2SCAN": {"cell_angstrom": [10.5, 10.5, 29.0], "elements": "O O O Si O O Si Si O O O O O O Si O O Si Si O O O Si O O Si Si Si Si O O O Si Si O O O O O O O O O Si O Si O O O O O O Si Si Si O Si O Si O Si O O Si O Si Si O O O O O O O Hf O O O Hf O O O Hf O O O O Hf Hf Hf O Hf Hf Hf O Hf Hf O Hf O Hf Hf O O O Hf Hf O O O O O Hf O O O Hf O O O Hf Hf O Hf O Hf Hf O O O O O O O O O Hf O O O O O O O Mg W Mg O O O O O O W O Mg O O Mg Mg O Mg O O", "tags": "00101011101100111000011000001111010101111000110011001100011111110000110021212221121112122211212111211121221221111212221222212111111222112222121211111111111111111111", "positions_angstrom": [[1.993, 1.491, 8.998], [4.124, 2.274, 7.601], [3.913, 9.811, 13.055], [9.264, 4.665, 6.077], [8.628, 9.098, 10.262], [5.684, 2.677, 5.57], [4.679, 9.84, 9.67], [3.72, 8.355, 13.678], [8.321, 1.144, 10.502], [8.797, 4.752, 7.631], [10.027, 0.679, 14.007], [1.257, 5.703, 9.744], [2.145, 7.383, 8.061], [10.11, 0.345, 8.754], [6.397, 4.41, 10.962], [1.482, 10.511, 12.52], [3.251, 3.741, 9.77], [0.971, 0.713, 7.991], [4.201, 2.12, 5.995], [4.209, 0.537, 5.633], [8.827, 8.846, 6.086], [5.284, 3.294, 11.266], [8.664, 10.444, 9.386], [0.707, 1.694, 6.708], [6.186, 9.282, 6.066], [2.077, 8.446, 6.828], [9.853, 7.606, 6.396], [4.667, 9.713, 6.454], [5.14, 1.677, 11.537], [4.557, 7.979, 15.012], [9.067, 3.356, 9.584], [6.673, 4.57, 9.38], [0.854, 7.152, 9.026], [7.301, 4.314, 14.763], [7.365, 2.613, 7.7], [5.858, 5.852, 11.512], [4.688, 10.034, 8.042], [3.217, 9.805, 10.456], [9.805, 8.518, 12.527], [0.533, 8.134, 10.266], [3.514, 1.539, 11.861], [10.065, 7.369, 8.023], [2.804, 2.816, 5.422], [7.881, 3.848, 8.618], [5.376, 0.71, 10.22], [8.828, 2.626, 10.988], [1.689, 9.894, 7.433], [1.978, 3.761, 7.699], [9.884, 8.164, 15.391], [9.007, 6.511, 11.074], [3.549, 8.567, 6.153], [7.71, 10.076, 8.09], [4.798, 7.064, 10.994], [2.648, 5.128, 10.424], [2.926, 2.761, 8.568], [8.186, 3.61, 5.404], [1.425, 3.113, 6.314], [5.338, 8.409, 10.236], [8.982, 1.411, 15.072], [10.031, 2.867, 11.991], [9.556, 7.988, 10.997], [2.707, 4.842, 11.986], [6.07, 1.229, 12.7], [2.971, 10.509, 11.908], [9.304, 6.249, 5.66], [7.235, 2.443, 6.078], [7.643, 9.903, 6.479], [7.726, 0.898, 5.788], [7.208, 4.852, 16.307], [3.756, 6.311, 10.054], [0.268, 4.088, 5.743], [0.856, 7.983, 5.845], [8.407, 5.227, 23.465], [3.035, 5.518, 14.577], [1.863, 3.474, 23.089], [3.898, 0.432, 17.658], [8.405, 1.728, 23.461], [0.392, 10.476, 21.704], [9.778, 8.725, 21.99], [4.025, 1.693, 19.834], [4.486, 6.791, 17.63], [0.39, 3.477, 21.702], [0.281, 9.252, 13.918], [9.581, 8.648, 19.882], [1.874, 5.439, 19.316], [3.114, 10.482, 21.506], [4.336, 8.76, 19.673], [1.864, 10.475, 23.091], [1.864, 6.974, 23.085], [7.114, 6.975, 23.093], [0.412, 5.613, 13.525], [0.356, 4.946, 18.053], [4.53, 8.727, 21.988], [3.018, 10.302, 19.421], [3.158, 8.727, 23.457], [7.961, 10.377, 19.376], [3.152, 7.002, 16.087], [1.944, 5.356, 16.676], [7.111, 3.475, 23.09], [1.35, 10.68, 18.373], [8.126, 3.582, 19.474], [8.762, 6.598, 15.929], [0.715, 1.726, 23.517], [2.092, 7.945, 17.484], [3.158, 5.225, 23.456], [9.778, 1.725, 21.99], [10.464, 1.661, 18.072], [5.967, 8.729, 23.518], [5.64, 3.474, 21.7], [2.167, 8.242, 14.311], [10.08, 1.772, 16.203], [1.466, 3.062, 18.447], [3.178, 3.688, 19.391], [3.116, 6.977, 21.502], [7.098, 8.559, 19.629], [5.642, 6.977, 21.703], [4.525, 1.725, 21.99], [0.717, 5.228, 23.515], [8.182, 2.871, 14.614], [8.366, 10.476, 21.506], [7.113, 10.476, 23.09], [9.776, 5.226, 21.99], [8.408, 8.725, 23.463], [8.27, 6.947, 19.288], [0.717, 8.723, 23.516], [3.106, 7.039, 19.336], [0.366, 8.816, 18.326], [9.399, 3.501, 17.99], [4.675, 3.431, 18.041], [9.587, 5.211, 19.873], [7.069, 5.24, 19.2], [8.364, 6.976, 21.507], [0.392, 6.975, 21.696], [5.966, 5.225, 23.514], [9.391, 1.675, 19.863], [9.36, 10.285, 17.972], [4.529, 5.225, 21.986], [5.964, 1.725, 23.516], [3.111, 3.471, 21.503], [3.157, 1.727, 23.466], [4.292, 5.326, 19.902], [8.362, 3.479, 21.506], [1.76, 8.621, 19.814], [5.644, 10.476, 21.697], [9.268, 5.163, 12.394], [5.318, 1.548, 17.898], [5.865, 8.434, 18.056], [6.844, 2.025, 19.091], [5.865, 4.075, 14.089], [8.213, 5.568, 14.154], [10.214, 5.065, 15.985], [7.446, 7.293, 17.36], [1.41, 3.125, 14.41], [1.287, 4.826, 14.808], [6.319, 10.406, 18.107], [4.305, 4.865, 13.087], [4.135, 7.326, 12.482], [5.692, 1.891, 16.255], [0.789, 1.839, 12.96], [5.81, 5.196, 17.673], [9.921, 6.873, 17.9], [6.436, 1.584, 14.456], [7.761, 0.46, 15.328], [7.752, 3.796, 11.671]]}, "run_times": ["melt and quench of 2 cells with the learned potential PET-MAD, 64 runs (164 atoms): 1,999 to 5,488 s each on 4 vCPUs (AMD EPYC, Intel Xeon).", "r²SCAN relaxation, 128 runs (164 atoms): 104 to 896 s each on 16 vCPUs (AMD EPYC, Intel Xeon).", "HSE06 single point, 4 runs (164 atoms): 408 to 715 s each on 16 vCPUs (AMD EPYC, Intel Xeon)."]}